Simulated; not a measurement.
{"formula": "La2NiRu2", "space_group": "Immm", "property": "relaxed structure and formation energy", "method": {"name": "r²SCAN", "program": "dft", "known_error": "On alloys and other crystals with few anions or none in our tests, it missed measured formation enthalpies by 0.05 eV per atom and volumes by 1.5% on average. Its competing phases and elements may have used any of our builds. Put on one zero, their energies agreed within 0.13 meV per atom in nine of ten, but about one magnetic run in fifty ended in another state."}, "notes": ["A learned potential took the relaxation's first steps, and DFT finished it. No distortion of lower symmetry was looked for, except any that an order of spins or orbitals brings, so the crystal may be unstable against one.", "The hull is built from a list of measured and predicted phases of these elements, in the same method. Most of those were relaxed by a learned potential and then loosely by DFT, which in a few left the potential's cell as it was.", "In our tests the cohesive energies of 22 transition metals missed by 0.4 eV per atom on average, and a compound carries its elements' errors in proportion.", "The states at the Fermi level are averaged over about 0.1 eV.", "The formation energy is relative to double hcp La, ferromagnetic fcc Ni and hcp Ru.", "Our list of phases has no other structure of this formula, so none was compared."], "values": {"formation_energy_eV_per_atom": -0.192, "energy_above_hull_meV_per_atom": 49, "cohesive_energy_eV_per_atom": 5.21, "band_gap_eV": 0.0, "states_at_fermi_level_per_eV_per_atom": 0.7, "unenhanced_sommerfeld_coefficient_mJ_per_K2_per_mol_of_atoms": 1.65, "density_g_per_cm3": 8.5, "volume_Å3_per_atom": 21.04, "magnetic_order": "none", "dimensions_of_bonding": 3, "is_polar": false, "nearest_neighbours_Å": {"Ru–Ru": 2.43, "Ni–Ru": 2.62, "La–Ni": 3.02}, "neighbours": {"La": "4 Ni (2 at 3.02 and 2 at 3.69 Å), 6 Ru (2 at 3.13 and 4 at 3.15 Å) and 5 La (1 at 3.53 and 4 at 3.55 Å)", "Ni": "4 Ru at 2.62 Å and 8 La (4 at 3.02 and 4 at 3.69 Å) [distorted icosahedron]", "Ru": "2 Ru at 2.43 and 2.47 Å, 2 Ni at 2.62 Å and 6 La (2 at 3.13 and 4 at 3.15 Å)"}, "lowest_mixture_of_other_formulas": [{"formula": "LaNiRu", "space_group": "Imma", "share_of_atoms": 0.6, "formation_energy_eV_per_atom": -0.239, "structure_is_by_analogy": true}, {"formula": "LaRu", "space_group": "P6_3/mmc", "share_of_atoms": 0.4, "formation_energy_eV_per_atom": -0.244, "structure_is_from": "OQMD"}], "energy_above_that_mixture_meV_per_atom": 49}, "structure": {"cell": {"a": 4.622, "b": 4.904, "c": 9.283}, "sites": [["La", "4i", 0, 0, 0.3098], ["Ni", "2b", 0, 0.5, 0.5], ["Ru", "4g", 0, 0.252, 0]], "relaxed_in": "r²SCAN", "before_relaxation": {"source": "a calculated one from the Alexandria database", "space_group": "Immm", "cell": {"a": 4.626, "b": 5.023, "c": 9.195}, "sites": [["La", "4i", 0, 0, 0.3081], ["Ni", "2b", 0, 0.5, 0.5], ["Ru", "4g", 0, 0.2523, 0]]}}, "notes_on_the_results": {"notes": ["No lower state came from starting with parallel or opposed spins."]}, "run_times": {"relaxation_and_ground_state": ["The learned potential PET-OMat, first guess at the structure, which DFT may not use (5 atoms): 9 s on 4 vCPUs (AMD EPYC).", "r²SCAN single point, 8 runs: from 7 s (5 atoms, 320 k-points, light settings) to 26 s (10 atoms, 160 k-points, spin-polarised, light settings) on 4 vCPUs (AMD EPYC), summing to 1.7 min.", "r²SCAN single point, 3 runs (10 atoms, 192 k-points, spin-polarised, light settings): 13 to 16 s each on 16 vCPUs (AMD EPYC), summing to 43 s.", "r²SCAN relaxation (5 atoms, 360 k-points, 5 steps): 16 s on 4 vCPUs (AMD EPYC).", "r²SCAN single point with band energies (5 atoms, 432 k-points, bands at 326 k-points): 18 s on 4 vCPUs (AMD EPYC).", "Together these used 21 vCPU-minutes."]}}